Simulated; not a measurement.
{"stack_from_the_bottom_up": "Ir(111) | about 5 Å of melt-quenched TaN | Ir(111)", "subject": "The electrical resistance and the adhesion of a thin melt-quenched film between two conductors, as at the floor of a via in a chip's wiring.", "series": ["Conductors on both sides of about 5 Å of melt-quenched TaN (what changes is the conductor)", "Films of melt-quenched TaN between two crystals of Ir(111) (what changes is the film's thickness)"], "method": {"structure": "Plane-wave PAW r²SCAN in our DFT code, at 0 K, with a smooth cutoff centred on 570 eV and no spin–orbit coupling. The slab has 152 atoms and 77 Å², with vacuum beyond it and a dipole correction. Its crystals share one plane lattice, at which each bulk was relaxed along the normal. Each lead's outer planes keep that bulk's spacing, and the upper ones move as one block. The rest was relaxed with 12 k-points in the plane and 0.2 eV of Gaussian smearing, without spin.", "search": "The film's atoms were placed at random and heated to 5250 K between frozen leads, at a chosen density, on the learned potential PET-MAD-XS. It was cooled at once or within up to 7 ps (with every mass set to 40 u), and then briefly warmed to 700 K with the leads and its thickness free. Of 45 such quenches, PET-MAD picked the lowest that kept both leads whole and were nowhere much ordered, or else the least ordered. r²SCAN relaxed 3, which can order one further, and its lowest is given. So they're small samples of a very fast quench, chosen against order, and neither the film's lowest form nor a deposited film.", "resistance": "Landauer transmission at zero bias between two semi-infinite perfect crystals, from plane-wave PAW DFT in our DFT code, in r²SCAN, PBEsol and LAK (the meta-GGA of Lebeda, Aschebrock and Kümmel), all on one structure. The junction's potential comes from a slab of 272 atoms, with about 15 Å or more of each crystal, k-points that span 38 Å or more, a Gaussian smearing of 0.1 eV and no search for lower electronic states. Each crystal's potential comes from a bulk run of its own. The plane waves fade out smoothly around 570 eV in r²SCAN, 480 eV in PBEsol and 570 eV in LAK. The conductance per area, G, is averaged over the electrons' energies at 300 K, with the atoms at rest, and is summed over 74 inequivalent k-points in r²SCAN, on a fixed mesh of 12×12. With G₁ and G₂ the perfect crystals' ballistic conductances, the specific resistance is 1/G − (1/G₁ + 1/G₂)/2, a formula that takes the arriving electrons' directions to be randomised. 1 fΩ m² is 10⁻¹⁵ Ω m².", "adhesion": "The stack is parted at the weakest rigid cut that was found, which may run through the film, along one of its faces or just inside a lead. The rigid work of separation leaves each half's atoms as they were. The potentials ranked 79 partings, and r²SCAN their best. The relaxed work is the same cut's, and is lowered by any energy that the quenched film frees by rearranging, so that cut or another may relax to much less. The whole film is also parted rigidly from each lead, which strips off any of its light atoms that have bonded to that lead, and can leave one with no neighbour. Each half keeps the stack's plane lattice, and for the relaxed work was shaken and relaxed by r²SCAN, with no search for reconstructions. The energies are single points with 24 k-points and 0.15 eV of smearing, extrapolated to none, each with a search for lower electronic states, which tries other magnetic orders in r²SCAN only. PBEsol and RPBE use r²SCAN's structures, scaled evenly to their own mean volume of the two leads."}, "checks_and_errors": {"resistance": "This method missed its lab check. On sharp joins of 27 pairs of elemental metals, the main method differed from the resistances measured in cold, mostly sputtered multilayers by a factor of 1.8 on average, with 16 too high, and several off by over threefold. A magnet counted by a quarter of the sum of its two spins' resistances. Without the 4 pairs that mix most in those samples the mean factor was 1.6. Where two pairs' measurements differ by over 75%, it ordered them rightly 83% of the time. Through a layer of h-BN it was many orders of magnitude under the one measurement, whose transferred sheet may not have been in clean contact. We found no usable measurement for a conducting liner, a residue or a compound's join. As a second code, SIESTA with TBtrans repeated 88 of our smaller junctions in PBEsol, on the same structures and by the same formula. Of those, 53 had a liner or residue, and 81 were drawn at random. It gave no result on 2 more. It hadn't finished 2 more. Our DFT code's whole resistance differed from SIESTA's by a median 1.9%, and by at most 17%.", "adhesion": "Works of adhesion missed our lab check, on 12 similar pairs, nearly all with Cu. Clean cells at 0 K differed from the measurements, most of which were made hot, by 99% of their size on average (10 too high).", "our_tests_of_these_stacks": "In 12 stacks without a quenched film, longer leads with refined k-points moved the resistance by under 4%, but by 9% through graphene, and in eight denser k-points moved the work by under 1%. The other samples show how much the arrangement matters. No wider repeat or slower quench was tried.", "limits": "Each sample is one small periodic patch, whose atoms are at rest. Semilocal functionals can make an oxide or a nitride conduct too well."}, "layers_in_r²SCAN": {"lower Ir": {"crystal": "fcc", "surface_cells": 12, "principal_strains_in_the_plane_percent": [0.0, 0.0], "strain_along_the_normal_percent": 0.0}, "TaN": {"atoms": {"Ta": 16, "N": 16}, "atoms_per_nm2": 41.7, "range_of_their_heights_A": 3.24}, "upper Ir": {"crystal": "fcc", "surface_cells": 12, "principal_strains_in_the_plane_percent": [0.0, 0.0], "strain_along_the_normal_percent": 0.0, "least_angle_between_its_closest_rows_and_those_of_the_crystal_below_deg": 0, "orientation": "the lower lead's, turned by 180° about the normal"}}, "resistance": {"by_method": {"r²SCAN": {"specific_resistance_fOhm_m2": 5.84, "conductance_per_fOhm_m2": 0.1571, "perfect_crystal's_ballistic_conductance_per_fOhm_m2": 1.9, "percent_of_channels_reflected": 91.7, "change_in_the_resistance_on_every_other_k_point_percent": 3.1}, "PBEsol": {"specific_resistance_fOhm_m2": 4.64, "conductance_per_fOhm_m2": 0.1938, "perfect_crystal's_ballistic_conductance_per_fOhm_m2": 1.93, "percent_of_channels_reflected": 90.0, "change_in_the_resistance_on_every_other_k_point_percent": 1.2}, "LAK": {"specific_resistance_fOhm_m2": 7.11, "conductance_per_fOhm_m2": 0.1308, "perfect_crystal's_ballistic_conductance_per_fOhm_m2": 1.86, "percent_of_channels_reflected": 93.0, "change_in_the_resistance_on_every_other_k_point_percent": 2.6}, "PBEsol+SOC": {"no_result": "It ran out of memory."}}, "range_across_methods_as_percent_of_their_mean": 42.1, "what_it_adds_to_a_via_of_10_by_10_nm_in_r²SCAN_ohm": 58.4}, "adhesion": {"the weakest cut": {"rigid_work_of_separation_J_m2": {"r²SCAN": 2.57, "PBEsol": 2.68, "RPBE": 1.79}, "relaxed_work_of_separation_J_m2": {"r²SCAN": 1.18, "PBEsol": 1.33, "RPBE": 0.52}, "where": "The cut leaves 8 N + 8 Ta of the film below it and 8 N + 8 Ta above.", "work_functions_of_the_relaxed_faces_in_r²SCAN_eV": {"lower half": 4.67, "upper half": 4.39}}, "lower Ir | TaN": {"rigid_work_of_parting_the_whole_film_from_that_lead_J_m2": {"r²SCAN": 5.9, "PBEsol": 5.95, "RPBE": 5.01}}, "TaN | upper Ir": {"rigid_work_of_parting_the_whole_film_from_that_lead_J_m2": {"r²SCAN": 6.0, "PBEsol": 6.08, "RPBE": 5.12}}}, "other_samples": [{"upper_lead's_orientation": "turned by 180° about the normal from the given form's", "r²SCAN_energy_over_the_given_form_J_m2": 0.073, "r²SCAN_specific_resistance_fOhm_m2": 4.29, "r²SCAN_rigid_work_of_separation_J_m2": 3.94, "r²SCAN_relaxed_work_of_separation_J_m2": 1.86, "notes": ["The film is disordered, apart from any layering.", "The cut leaves 10 N + 8 Ta of the film below it and 8 Ta + 6 N above.", "As the halves relaxed, 10 of the film's 32 atoms moved by over 0.5 Å, and the furthest went 1.5 Å."]}, {"r²SCAN_energy_over_the_given_form_J_m2": 0.679, "r²SCAN_specific_resistance_fOhm_m2": 3.61, "r²SCAN_rigid_work_of_separation_J_m2": 3.84, "r²SCAN_relaxed_work_of_separation_J_m2": 3.64, "notes": ["The film is disordered, apart from any layering.", "The cut leaves the film whole, and tears 12 Ir from the lower lead (whose planes have 12).", "As the halves relaxed, none of the film's 32 atoms moved by over 0.5 Å, and the furthest went 0.1 Å."]}], "with_copper_for_comparison": {"Cu(111) | about 5 Å of melt-quenched TaN | Cu(111)": {"specific_resistance_fOhm_m2": {"r²SCAN": 2.07, "PBEsol": 1.98, "LAK": 2.16}, "rigid_work_of_separation_J_m2": {"r²SCAN": 2.69, "PBEsol": 2.87, "RPBE": 1.98}, "notes": ["The cut parts the whole film cleanly from the upper lead."]}}, "bonds_and_charges_in_r²SCAN": {"TaN": {"its_atoms": {"N": {"atoms": 16, "mean_bader_charge_e": -1.57}, "Ta": {"atoms": 16, "mean_bader_charge_e": 2.12}}, "their_neighbours": {"N-N": {"shortest_A": 2.4}, "N-Ta": {"shortest_A": 1.95, "within_2.59_A": {"for_each_atom": 4.1, "mean_A": 2.16}}, "N-Ir": {"shortest_A": 2.18, "within_2.54_A": {"for_each_atom": 0.1, "mean_A": 2.18}}, "Ta-N": {"shortest_A": 1.95, "within_2.59_A": {"for_each_atom": 4.1, "mean_A": 2.16}}, "Ta-Ta": {"shortest_A": 2.81, "within_3.48_A": {"for_each_atom": 5.1, "mean_A": 3.16}}, "Ta-Ir": {"shortest_A": 2.5, "within_3.43_A": {"for_each_atom": 3.2, "mean_A": 2.83}}}, "the_leads'_atoms_that_it_touches_beyond_that_range": {"Ir": {"atoms": 24, "mean_bader_charge_e": -0.37}}}, "the leads' deeper relaxed planes": {"lower Ir": {"Ir": {"atoms": 24, "mean_bader_charge_e": 0.0}}, "upper Ir": {"Ir": {"atoms": 24, "mean_bader_charge_e": 0.0}}}, "net_bader_charge_e_per_nm2": {"lower Ir": -5.8, "TaN": 11.5, "upper Ir": -5.6}}, "notes": ["The film is disordered, apart from any layering: in its most ordered slice of 16 heavy atoms, the strongest Bragg peak off the normal has 0.68 of a lattice's amplitude, against 0.58 for random places.", "Of its 16 N atoms, the lower lead bonds to 1 and the upper to 1.", "As the halves relaxed, 15 of the film's 32 atoms moved by over 0.5 Å, and the furthest went 1.5 Å.", "r²SCAN found moments of up to 0.4 μB in the rigid lower half, counting the slab's far faces.", "RPBE found moments of up to 0.3 μB in the rigid lower half, counting the slab's far faces."], "structure": {"about": "The relaxed slab. Its first 24 atoms and its next 24 are perfect crystal, which the lower and the upper lead continue.", "cell_A": [[9.4182, 0.0, 0.0], [-4.7091, 8.1564, 0.0], [0.0, 0.0, 39.0]], "atoms_A": [["Ir", -3.139, 5.438, 8.72], ["Ir", 1.57, 0.0, 8.72], ["Ir", 1.57, 2.719, 8.72], ["Ir", 1.57, 5.438, 8.72], ["Ir", 6.279, 0.0, 8.72], ["Ir", 6.279, 2.719, 8.72], ["Ir", -0.785, 4.078, 8.72], ["Ir", -0.785, 6.797, 8.72], ["Ir", 3.924, 1.359, 8.72], ["Ir", 3.924, 4.078, 8.72], ["Ir", 3.924, 6.797, 8.72], ["Ir", -0.785, 1.359, 8.72], ["Ir", -3.924, 6.797, 6.5], ["Ir", 0.785, 1.359, 6.5], ["Ir", 0.785, 4.078, 6.5], ["Ir", 0.785, 6.797, 6.5], ["Ir", 5.494, 1.359, 6.5], ["Ir", 5.494, 4.078, 6.5], ["Ir", -1.57, 5.438, 6.5], ["Ir", 3.139, 0.0, 6.5], ["Ir", 3.139, 2.719, 6.5], ["Ir", 3.139, 5.438, 6.5], ["Ir", 7.849, 0.0, 6.5], ["Ir", -1.57, 2.719, 6.5], ["Ir", -2.221, 4.039, 29.52], ["Ir", 7.197, 1.32, 29.52], ["Ir", 2.488, 6.758, 29.52], ["Ir", 2.488, 4.039, 29.52], ["Ir", 2.488, 1.32, 29.52], ["Ir", -2.221, 6.758, 29.52], ["Ir", 4.843, 5.398, 29.52], ["Ir", 4.843, 2.68, 29.52], ["Ir", 0.134, 8.117, 29.52], ["Ir", 0.134, 5.398, 29.52], ["Ir", 0.134, 2.68, 29.52], ["Ir", -4.575, 8.117, 29.52], ["Ir", -3.006, 5.398, 31.74], ["Ir", 6.413, 2.68, 31.74], ["Ir", 1.703, 8.117, 31.74], ["Ir", 1.703, 5.398, 31.74], ["Ir", 1.703, 2.68, 31.74], ["Ir", -3.006, 8.117, 31.74], ["Ir", 4.058, 6.758, 31.74], ["Ir", 4.058, 4.039, 31.74], ["Ir", 4.058, 1.32, 31.74], ["Ir", -0.651, 6.758, 31.74], ["Ir", -0.651, 4.039, 31.74], ["Ir", -0.651, 1.32, 31.74], ["Ir", 8.528, 1.394, 15.539], ["Ir", -0.78, 4.041, 15.298], ["Ir", -0.769, 6.777, 15.345], ["Ir", 3.957, 1.368, 15.455], ["Ir", 3.904, 4.076, 15.3], ["Ir", 3.958, 6.775, 15.658], ["Ir", -3.094, 8.143, 15.315], ["Ir", 1.539, 2.684, 15.353], ["Ir", 1.554, 5.414, 15.441], ["Ir", 1.557, 8.107, 15.503], ["Ir", 6.263, 2.781, 15.231], ["Ir", -3.141, 5.473, 15.53], ["Ir", -1.561, 2.716, 13.101], ["Ir", -1.58, 5.447, 13.132], ["Ir", 3.156, 0.006, 13.122], ["Ir", 3.15, 2.706, 13.118], ["Ir", 3.143, 5.448, 13.157], ["Ir", 3.141, 8.137, 13.208], ["Ir", 0.754, 1.348, 13.18], ["Ir", 0.813, 4.09, 13.12], ["Ir", 0.789, 6.794, 13.158], ["Ir", 5.511, 1.342, 13.103], ["Ir", 5.484, 4.108, 13.104], ["Ir", -3.932, 6.806, 13.125], ["Ir", -2.348, 4.078, 10.91], ["Ir", -2.354, 6.799, 10.911], ["Ir", 2.348, 1.356, 10.915], ["Ir", 2.36, 4.075, 10.909], ["Ir", 2.359, 6.798, 10.931], ["Ir", 7.076, 1.355, 10.919], ["Ir", 0.009, 2.725, 10.91], ["Ir", 0.001, 5.438, 10.917], ["Ir", 0.007, 8.148, 10.915], ["Ir", 4.715, 2.718, 10.905], ["Ir", 4.704, 5.444, 10.913], ["Ir", -0.003, 0.007, 10.927], ["Ir", -4.589, 8.09, 22.898], ["Ir", 4.889, 5.372, 22.87], ["Ir", 4.85, 2.697, 22.726], ["Ir", 4.851, 0.003, 22.797], ["Ir", 0.128, 5.367, 22.922], ["Ir", 0.105, 2.688, 23.032], ["Ir", 7.256, 1.294, 22.967], ["Ir", 2.478, 6.762, 22.701], ["Ir", 2.489, 4.044, 22.898], ["Ir", 2.452, 1.279, 22.632], ["Ir", -2.194, 6.726, 22.608], ["Ir", -2.259, 4.069, 22.82], ["Ir", -0.628, 1.327, 25.169], ["Ir", 4.054, 6.748, 25.106], ["Ir", 4.059, 4.032, 25.101], ["Ir", 4.039, 1.312, 25.032], ["Ir", -0.649, 6.771, 25.076], ["Ir", -0.67, 4.066, 25.157], ["Ir", 6.399, 2.674, 25.1], ["Ir", 1.71, 8.113, 25.119], ["Ir", 1.708, 5.422, 25.118], ["Ir", 1.726, 2.684, 25.124], ["Ir", -3.0, 8.102, 25.079], ["Ir", -2.999, 5.405, 25.094], ["Ir", -1.445, 2.684, 27.333], ["Ir", 3.282, 8.116, 27.328], ["Ir", 3.279, 5.394, 27.321], ["Ir", 3.282, 2.667, 27.321], ["Ir", -1.435, 8.119, 27.314], ["Ir", -1.443, 5.409, 27.333], ["Ir", 5.626, 4.036, 27.324], ["Ir", 5.619, 1.32, 27.321], ["Ir", 0.914, 6.766, 27.323], ["Ir", 0.925, 4.044, 27.325], ["Ir", 0.935, 1.314, 27.331], ["Ir", -3.782, 6.751, 27.316], ["N", 2.319, 3.156, 18.358], ["N", -0.598, 4.695, 18.292], ["Ta", 0.291, 6.582, 17.836], ["N", 4.42, 1.773, 19.757], ["Ta", -3.365, 7.007, 17.804], ["Ta", -0.207, 1.731, 20.728], ["N", 3.71, 4.87, 20.025], ["Ta", 5.55, 1.762, 17.609], ["N", 2.165, 6.097, 18.501], ["N", 1.755, 0.996, 20.583], ["N", 0.682, 0.781, 18.086], ["N", -2.965, 5.632, 19.517], ["Ta", 4.774, 6.638, 20.553], ["Ta", 3.448, 4.739, 17.793], ["Ta", -2.367, 4.194, 17.533], ["Ta", 6.334, 0.954, 20.559], ["Ta", 2.728, 2.873, 20.5], ["N", 8.226, 0.042, 19.982], ["N", 7.763, 2.011, 17.492], ["Ta", 0.236, 2.908, 17.614], ["Ta", 5.502, 3.767, 20.386], ["Ta", 3.238, 8.013, 17.913], ["Ta", 1.74, 5.56, 20.58], ["Ta", -1.245, 8.001, 20.487], ["N", 0.691, 3.616, 20.283], ["Ta", -1.099, 4.743, 20.494], ["N", -0.014, 6.434, 19.989], ["N", 6.002, 0.173, 18.646], ["N", -1.544, 7.714, 18.372], ["Ta", 2.606, 1.347, 17.585], ["N", 7.332, 2.703, 20.09], ["N", 5.249, 3.646, 18.261]]}, "run_times": ["r²SCAN relaxation of a bulk crystal, in our DFT code (1 atoms): 6 s on 8 vCPUs (AMD EPYC).", "r²SCAN relaxation of the bulk crystals on their common plane lattice, in our DFT code (1 atoms): 9 s on 8 vCPUs (AMD EPYC).", "melting and quenching of the film with the learned potentials PET-MAD-XS and PET-MAD (152 atoms): 826 s on 16 vCPUs (Intel Xeon).", "r²SCAN relaxation of the stack, in our DFT code, 3 runs (152 atoms): 62 to 81 s each on one H200.", "r²SCAN single point, in our DFT code, 27 runs (48 to 152 atoms): 34 to 297 s each on one H200.", "search for the weakest rigid cut with the learned potentials PET-MAD-XS and PET-MAD, 3 runs (152 atoms): 71 to 74 s each on 16 vCPUs (AMD EPYC).", "r²SCAN relaxation of one of the parted halves, in our DFT code, 6 runs (48 to 104 atoms): 10 to 32 s each on one H200.", "PBEsol relaxation of a bulk crystal, in our DFT code (1 atoms): 5 s on 8 vCPUs (AMD EPYC).", "PBEsol single point, in our DFT code, 9 runs (60 to 152 atoms): 18 to 61 s each on one H200.", "RPBE relaxation of a bulk crystal, in our DFT code (1 atoms): 5 s on 8 vCPUs (AMD EPYC).", "RPBE single point, in our DFT code, 9 runs (60 to 152 atoms): 19 to 67 s each on one H200.", "r²SCAN transmission in our DFT code, 3 runs (272 atoms): 181 to 206 s each on one H200.", "PBEsol transmission in our DFT code (272 atoms): 152 s on one H200.", "LAK transmission in our DFT code (272 atoms): 199 s on one H200.", "transmission in our DFT code, with no result as it ran out of memory: 171 s on one H200.", "PBEsol+SOC transmission in our DFT code, in which at least one calculation stopped for want of memory, 2 runs: 5 to 575 s each on 32 vCPUs (AMD EPYC)."]}